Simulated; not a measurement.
{"molecule": "MnI2", "what": "How manganese diiodide ionises, takes up an electron and breaks into ions, in the gas", "formula": "I2Mn", "about": "Each species is calculated as one molecule in vacuum, in its lowest form found. Molecules are chosen to fill series, and some have never been made.", "series": ["The ions of MI2, in the gas", "The ions of MnX2, in the gas", "The ions of MnIₙ, in the gas", "Ions by the loss of I from MI2, in the gas", "Ions by the loss of X from MnX2, in the gas", "Ions by the loss of I from MnIₙ, in the gas"], "method": {"program": "PySCF 2.15.1, with density fitting. Our own code converges most of its orbitals, by direct minimisation, moves the atoms, and does some of its sums in a faster order.", "structures": "Relaxed in ωB97X-D3(BJ) and def2-TZVP (def2-SVP on C and H past 12 atoms), with core potentials beyond Kr, and with diffuse s and p functions for an anion. Differences of its forces gave the harmonic vibrations. Hirshfeld's charges and spins rest on spherical, spin-restricted Hartree–Fock atoms in their ground configurations, with fractional fillings.", "search": "A neutral's shapes, conformers and spins were searched with the learned potential OrbMol-v2, and then with DFT. Each ion was relaxed in its likely spins, first in def2-SVP, from the neutral's structure, from forms that the potential proposed and, with up to 8 atoms, from stretched and bent ones. It's the lowest form that any start reached, even if its bonds changed. Other isomers weren't searched for, and may lie lower. For MnI2⁺, a low form with other bonds that the search had passed over was then tried in ωB97M-V. Whatever its spin, such a further form is given only if, with the shared terms, it's over 0.05 eV below the first in ωB97M-V, and below it in another functional too.", "energies": "Differences of single points on those structures, with all electrons and scalar relativity (X2C), in x2c-TZVPPall with diffuse s, p and d functions (on H, x2c-TZVPall with a diffuse s). Each electronic state is the lowest found in ωB97X-D3(BJ), and the other methods start from it. Open shells are unrestricted, and so is a singlet where that was found to lower it. The main method is ωB97M-V, whose VV10 term is added after convergence, and B2GP-PLYP is a double hybrid. Each species has the spin that is lowest in ωB97M-V, unless all three other functionals put another lower. PBE0, and r²SCAN more so, tend to spread a hole or an extra electron too widely, which makes such ions too stable. An anion counts only if it holds its electron, in ωB97M-V and at its own structure, since the energy of one that doesn't depends on the basis.", "CCSD(T)": "On BHandHLYP's determinant of the same state, in x2c-QZVPPall with diffuse s to f functions (on H, x2c-TZVPPall with diffuse s and p). The empty orbitals are cut to the natural ones with fillings over about 10⁻⁴, and MP2 adds the rest. The valence is correlated, with the outer core of groups 1 to 12 and the filled d shell of groups 13 and 14. It isn't extrapolated to a complete basis.", "shared_terms": "Every method's value includes the same spin–orbit shift, from two-component X2C with Boettger's screening, in a split-valence basis, with 30% exact and 70% non-collinear Slater exchange, whose spin part is scaled where a transition metal's spin would otherwise change. In tests that scaling itself lowered a state by up to 0.14 eV (2% of an ionisation energy), and which states had it isn't recorded. The shift can also miss much of a degenerate level's lowering, which matters most in small radicals of heavy metals. Adiabatic values and thresholds are for 0 K, with the same unscaled zero-point energies. Vertical ones have none. An affinity is positive where the anion lies below the neutral.", "neutrals_whose_search_was_refined_in_PBE0-D3(BJ)_in_dft": ["MnI2", "MnI"]}, "checks_against_measurements": ["On 24 measured vertical ionisation energies of transition metals' compounds (d⁰ and d¹⁰ halides and oxides, metallocenes and two carbonyls), ωB97M-V is off by a mean of 0.22 eV (2.3%), which passes the limit of 5% that was set beforehand, as do its trends. It had no case like this one, so this counts as unchecked.", "On 23 measured adiabatic ionisation energies of transition metals' compounds (small oxides, carbonyls, Cp compounds and three monofluorides), ωB97M-V is off by a mean of 0.22 eV (2.9%), which passes the limit of 5% that was set beforehand, as do its trends. It had no case like this one, so this counts as unchecked.", "On 36 measured adiabatic electron affinities of transition metals' compounds (mostly oxides and carbonyls, with only two halides), ωB97M-V is off by a mean of 0.20 eV (9.8%), which passes the limit of 12% that was set beforehand, as do its trends. It had no case like this one, so this counts as unchecked.", "On 14 measured vertical detachment energies (two thirds of them of metal halides' closed-shell anions), ωB97M-V is off by a mean of 0.13 eV (2.7%), but that is too few to judge. It gave no value for 1 more. Its mean signed error is -2.0%, and its largest is 0.22 eV. Its differences between related molecules are 17% off, and 5 of the 5 that are clearly not zero have the right sign. The other methods' mean errors are PBE0-D3(BJ) 11.1% on 14, r²SCAN-D4 15.0% on 14, B2GP-PLYP-D3(BJ) 5.4% on 14, CCSD(T) 1.2% on 14.", "On 16 measured thresholds of dissociative ionisation (of halomethanes, three hydrides and three carbonyls), ωB97M-V is off by a mean of 0.25 eV (2.1%), which passes the limit of 3% that was set beforehand, as do its trends. It had no case like this one, so this counts as unchecked.", "Vertical affinities and the other thresholds have no check of their own."], "check_of_the_search": "120 of these molecules, of up to 25 atoms, were drawn at random and calculated again from other starts, with twice the search. Of 63 main-group ones, 59 kept their ionisation energies and adiabatic affinity within 0.05 eV (about 0.5% of an ionisation energy), and in 1 a value changed by over 0.2 eV or only one search found the ion. Of 57 with a transition metal, 54 kept their ionisation energies and adiabatic affinity within 0.05 eV (about 0.5% of an ionisation energy), and in none a value changed by over 0.2 eV or only one search found the ion.", "check_in_a_second_code": "Psi4 1.11 repeated ωB97M-V's single points for 56 small molecules drawn at random, from its own first guess and with no search for the electronic state. Of 99 adiabatic ionisation energies and affinities, 88 agree within 0.02 eV (about 0.2% of an ionisation energy, or 1% of an affinity), and 9 differ by over 0.1 eV. In 8 of those Psi4's total energies are the higher, as they would be if it stopped in a higher state. The median difference is 0.3 meV. ", "doubts": ["ωB97X-D3(BJ)'s bonds from iodine to heavy atoms are often 1 to 2% shorter than PBE0-D3(BJ)'s, and probably too short and stiff. We estimate that this lowers every method's vertical affinity and detachment energy by about 0.05 eV for each iodine, and by up to 0.3 eV (10 to 17%) in SnI4.", "Some of these results are doubtful; see the notes after them."], "ionisation": {"vertical_ionisation_energy": {"eV": {"ωB97M-V": 9.46, "PBE0-D3(BJ)": 9.05, "r²SCAN-D4": 8.86, "B2GP-PLYP-D3(BJ)": 9.28, "CCSD(T)": 9.4}, "agreement": "They agree on its sign, and span 0.60 eV (6% of ωB97M-V's).", "of_which_eV": {"spin–orbit": -0.33}}, "adiabatic_ionisation_energy": {"eV": {"ωB97M-V": 9.36, "PBE0-D3(BJ)": 9.12, "r²SCAN-D4": 8.95, "B2GP-PLYP-D3(BJ)": 9.33, "CCSD(T)": 9.37}, "agreement": "They agree on its sign, and span 0.42 eV (4% of ωB97M-V's).", "of_which_eV": {"zero-point": -0.01, "spin–orbit": -0.33}}, "the_ion's_relaxation_from_the_neutral's_structure_in_ωB97M-V_eV": -0.09, "the_orbital_that_is_emptied_in_ωB97M-V": {"percent_on": {"I 5p": 96}, "rms_radius_Å": 2.3, "without_that_electron_it_is_a": "quintet"}}, "attachment": {"vertical_electron_affinity": {"eV": {"ωB97M-V": 1.8, "PBE0-D3(BJ)": 1.48, "r²SCAN-D4": 1.47, "B2GP-PLYP-D3(BJ)": 1.42, "CCSD(T)": 1.49}, "agreement": "They agree on its sign, and span 0.38 eV (21% of ωB97M-V's).", "of_which_eV": {"spin–orbit": -0.01}}, "adiabatic_electron_affinity": {"eV": {"ωB97M-V": 1.83, "PBE0-D3(BJ)": 1.51, "r²SCAN-D4": 1.49, "B2GP-PLYP-D3(BJ)": 1.45, "CCSD(T)": 1.52}, "agreement": "They agree on its sign, and span 0.38 eV (21% of ωB97M-V's).", "of_which_eV": {"zero-point": 0.0, "spin–orbit": -0.01}}, "anion's_vertical_detachment_energy": {"eV": {"ωB97M-V": 1.83, "PBE0-D3(BJ)": 1.51, "r²SCAN-D4": 1.5, "B2GP-PLYP-D3(BJ)": 1.43, "CCSD(T)": 1.51}, "agreement": "They agree on its sign, and span 0.40 eV (22% of ωB97M-V's).", "of_which_eV": {"spin–orbit": -0.01}}, "the_ion's_relaxation_from_the_neutral's_structure_in_ωB97M-V_eV": -0.02, "the_extra_electron's_orbital_in_the_relaxed_anion_in_ωB97M-V": {"percent_on": {"Mn 3d": 55, "Mn 4s": 41}, "rms_radius_Å": 1.7, "without_that_electron_it_is_a": "sextet"}}, "breaking": {"a_threshold_is": "The least energy that an electron has to bring, for two parts at rest in their lowest forms. An ion can appear later than that, since no barrier or rate of breaking is calculated, and attachment happens only at the molecule's resonances, which aren't calculated either. A negative threshold means that the step gives out energy. To break a bond into neutrals or an ion pair, an electron usually has to excite the molecule first, which can take several eV more than the energy given. Only the breaks that are listed were calculated, and another, such as one within a ligand or the loss of H2 or HX, may need less.", "breaks": [{"parts": [{"species": "MnI", "name": "manganese monoiodide", "spins": {"MnI": "septet", "MnI⁺": "sextet", "MnI⁻": "sextet"}, "in_ωB97M-V_eV": {"adiabatic ionisation energy": 7.5, "adiabatic electron affinity": 1.73}}, {"species": "I", "name": "iodine atom", "spins": {"I": "doublet", "I⁺": "triplet", "I⁻": "singlet"}, "in_ωB97M-V_eV": {"adiabatic ionisation energy": 10.32, "adiabatic electron affinity": 2.92}}], "thresholds": [{"bond dissociation energy at 0 K": "MnI2 → MnI + I", "eV": {"ωB97M-V": 3.27, "PBE0-D3(BJ)": 3.25, "r²SCAN-D4": 3.24, "B2GP-PLYP-D3(BJ)": 3.25, "CCSD(T)": 3.2}, "agreement": "They agree on its sign, and span 0.07 eV (2% of ωB97M-V's).", "of_which_eV": {"zero-point": -0.02, "spin–orbit": -0.29}}, {"dissociative ionisation": "e⁻ + MnI2 → MnI⁺ + I + 2 e⁻", "eV": {"ωB97M-V": 10.77, "PBE0-D3(BJ)": 10.81, "r²SCAN-D4": 10.85, "B2GP-PLYP-D3(BJ)": 10.81, "CCSD(T)": 10.81}, "agreement": "They agree on its sign, and span 0.08 eV (1% of ωB97M-V's).", "of_which_eV": {"zero-point": -0.02, "spin–orbit": -0.32}, "dissociation_energy_of_MnI2⁺_into_these_in_ωB97M-V_eV": 1.4}, {"dissociative ionisation": "e⁻ + MnI2 → MnI + I⁺ + 2 e⁻", "eV": {"ωB97M-V": 13.59, "PBE0-D3(BJ)": 13.61, "r²SCAN-D4": 13.62, "B2GP-PLYP-D3(BJ)": 13.52, "CCSD(T)": 13.45}, "agreement": "They agree on its sign, and span 0.17 eV (1% of ωB97M-V's).", "of_which_eV": {"zero-point": -0.02, "spin–orbit": -0.5}, "dissociation_energy_of_MnI2⁺_into_these_in_ωB97M-V_eV": 4.23}, {"dissociative attachment": "e⁻ + MnI2 → MnI⁻ + I", "eV": {"ωB97M-V": 1.54, "PBE0-D3(BJ)": 1.88, "r²SCAN-D4": 2.0, "B2GP-PLYP-D3(BJ)": 1.7, "CCSD(T)": 1.6}, "agreement": "They agree on its sign, and span 0.46 eV (30% of ωB97M-V's).", "of_which_eV": {"zero-point": -0.03, "spin–orbit": -0.28}, "dissociation_energy_of_MnI2⁻_into_these_in_ωB97M-V_eV": 3.37}, {"dissociative attachment": "e⁻ + MnI2 → MnI + I⁻", "eV": {"ωB97M-V": 0.34, "PBE0-D3(BJ)": 0.28, "r²SCAN-D4": 0.24, "B2GP-PLYP-D3(BJ)": 0.34, "CCSD(T)": 0.26}, "agreement": "They agree on its sign, and span 0.10 eV (29% of ωB97M-V's).", "of_which_eV": {"zero-point": -0.02, "spin–orbit": 0.02}, "dissociation_energy_of_MnI2⁻_into_these_in_ωB97M-V_eV": 2.17}, {"ion pair": "e⁻ + MnI2 → MnI⁺ + I⁻ + e⁻", "eV": {"ωB97M-V": 7.84, "PBE0-D3(BJ)": 7.84, "r²SCAN-D4": 7.85, "B2GP-PLYP-D3(BJ)": 7.89, "CCSD(T)": 7.88}, "agreement": "They agree on its sign, and span 0.05 eV (1% of ωB97M-V's).", "of_which_eV": {"zero-point": -0.02, "spin–orbit": -0.02}}]}], "notes": ["In ωB97M-V the lowest dissociative ionisation here is e⁻ + MnI2 → MnI⁺ + I + 2 e⁻, at 10.77 eV. It's the lowest in the other methods too.", "In ωB97M-V the lowest dissociative attachment here is e⁻ + MnI2 → MnI + I⁻, at 0.34 eV. It's the lowest in the other methods too."]}, "structures": [{"species": "MnI2", "spin": "sextet", "⟨S²⟩_in_ωB97M-V": 8.76, "in_ωB97X-D3(BJ)": {"parts": [{"part": "Mn", "count": 1, "Hirshfeld_charge_e": 0.44, "Hirshfeld_spin": 4.76}, {"part": "I", "count": 2, "distances_Å": {"Mn–I": 2.506}, "Hirshfeld_charge_e": -0.22, "Hirshfeld_spin": 0.12}], "angles_degrees": {"I–Mn–I": [180]}, "zero_point_energy_eV": 0.038, "harmonic_wavenumbers_cm⁻¹": "53 53 156 359", "atoms_Å": "Mn 0.000 0.000 0.000; I -2.110 0.515 1.250; I 2.109 -0.516 -1.251"}}, {"species": "MnI2⁺", "spin": "quintet", "⟨S²⟩_in_ωB97M-V": 6.93, "spins_relaxed": ["singlet", "triplet", "quintet", "septet"], "electronic_energies_of_other_low_spins_over_this_one_eV": {"septet": {"ωB97M-V": 0.04, "PBE0-D3(BJ)": 0.15, "r²SCAN-D4": 0.35, "B2GP-PLYP-D3(BJ)": 0.0, "structure": "It came from other starts than the form that is given, and may have other bonds."}}, "starts_relaxed": {"by the learned potential": 40, "by DFT": 15}, "in_ωB97X-D3(BJ)": {"parts": [{"part": "Mn", "count": 1, "Hirshfeld_charge_e": 0.56, "Hirshfeld_spin": 4.7}, {"part": "I", "count": 1, "distances_Å": {"Mn–I": 2.651}, "Hirshfeld_charge_e": 0.44, "Hirshfeld_spin": -0.85}, {"part": "I", "count": 1, "distances_Å": {"Mn–I": 2.428}, "Hirshfeld_charge_e": 0.0, "Hirshfeld_spin": 0.15}], "angles_degrees": {"I–Mn–I": [179]}, "zero_point_energy_eV": 0.032, "harmonic_wavenumbers_cm⁻¹": "20 34 120 347", "atoms_Å": "Mn 0.000 0.000 0.000; I -2.225 0.564 1.327; I 2.052 -0.506 -1.196"}}, {"species": "MnI2⁻", "spin": "quintet", "⟨S²⟩_in_ωB97M-V": 6.16, "spins_relaxed": ["singlet", "triplet", "quintet", "septet"], "starts_relaxed": {"by the learned potential": 40, "by DFT": 14}, "in_ωB97X-D3(BJ)": {"parts": [{"part": "Mn", "count": 1, "Hirshfeld_charge_e": -0.12, "Hirshfeld_spin": 3.91}, {"part": "I", "count": 2, "distances_Å": {"Mn–I": 2.543}, "Hirshfeld_charge_e": -0.44, "Hirshfeld_spin": 0.05}], "angles_degrees": {"I–Mn–I": [180]}, "zero_point_energy_eV": 0.034, "harmonic_wavenumbers_cm⁻¹": "64 64 131 297", "atoms_Å": "Mn 0.000 0.000 0.000; I -2.136 0.539 1.270; I 2.142 -0.537 -1.262"}}], "notes_on_the_results": {"doubts": ["The spin–orbit shift, which is only rough for a transition metal's ions, is 0.50 eV for e⁻ + MnI2 → MnI + I⁺ + 2 e⁻ (and over 0.3 eV for the vertical ionisation energy, the adiabatic ionisation energy and 1 more threshold).", "The septet of MnI2⁺ lies too close to its quintet to be sure of its spin.", "In ωB97M-V, MnI2⁺ is a mixture of spins (⟨S²⟩ is 6.93, against 6.00 for a pure quintet), and no energy is corrected for that.", "In the reference determinant of B2GP-PLYP-D3(BJ), MnI2⁻ is a mixture of spins (⟨S²⟩ is 6.56, against 6.00 for a pure quintet), which makes B2GP-PLYP-D3(BJ) less sure.", "In ωB97M-V, MnI2⁺ at the neutral's structure is a mixture of spins (⟨S²⟩ is 6.85, against 6.00 for a pure quintet), and no energy is corrected for that.", "In the reference determinant of B2GP-PLYP-D3(BJ), MnI2⁻ at the neutral's structure is a mixture of spins (⟨S²⟩ is 6.54, against 6.00 for a pure quintet), which makes B2GP-PLYP-D3(BJ) less sure."]}, "run_times": ["ωB97X-D3(BJ) relaxations of a neutral species, with its vibrations, and its single points in four functionals and with spin–orbit coupling, and its ions at that structure, its Hartree–Fock orbitals and its dipole in small fields, in PySCF, 3 runs (1 to 3 atoms): 43 to 621 s each on 4 vCPUs (AMD EPYC).", "CCSD(T) in a quadruple-zeta basis, in PySCF, 10 runs (2 to 3 atoms): 79 to 538 s each on 8 vCPUs (AMD EPYC, Intel Xeon).", "search over the ions' shapes, conformers and spins, with the learned potential OrbMol-v2 (3 atoms): 23 s on 4 vCPUs (AMD EPYC).", "ωB97X-D3(BJ) relaxations of a cation, with its vibrations, and its single points in four functionals and with spin–orbit coupling, in PySCF, 4 runs (1 to 3 atoms): 61 to 657 s each on 4 vCPUs (AMD EPYC).", "ωB97X-D3(BJ) relaxations of an anion, with its vibrations, and its single points in four functionals and with spin–orbit coupling, in PySCF, 3 runs (1 to 3 atoms): 39 to 926 s each on 4 vCPUs (AMD EPYC).", "CCSD(T) in a quadruple-zeta basis, in PySCF, 3 runs (1 atoms): 11 to 45 s each on 4 vCPUs (AMD EPYC)."]}